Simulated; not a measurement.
{"material": "amorphous SiO₂/largely crystalline HfO₂ with an oxide layer of 50% Be and 50% Ce", "family": "dipole layers between amorphous silica and largely crystalline hafnia", "design": {"dopant": "Be", "codopant": "Ce", "share": 50}, "added_cations_1e14_per_cm2": {"Be": 3.63, "Ce": 3.63}, "method": "Learned potentials made this structure. NEP89 quenched the two films, and PET-MAD relaxed them, and then, with every mass set to 25 u, melted the middle of the stack at 5000 K, held it at 3200 K for 4.5 ps, cooled it to 1400 K in 9 ps and then to 100 K, and relaxed it. r²SCAN at 500 eV (PAW, Γ point, dipole correction) then relaxed it for up to 12 steps, towards 0.12 eV/Å. Atoms tagged 0 stayed where the potentials put them, and those tagged 2 moved as one body. The undoped stacks' and crystalline oxides' values were calculated beforehand in the DFT code, with the same PAW files. A threshold shift is the vacuum step of a blank, which is the same stack with a layer of HfO₂, less this stack's.", "check_against_measurements": "This method missed its check: for six elements, differences between mean shifts were 0.32 V off, where 0.25 was allowed and predicting no change gives 0.44. That supports a large change's direction, and not its size. The other quantities are unchecked. No measured shift was compared for Be. No measured shift was compared for Ce.", "limits": "There is no silicon channel, gate metal or fixed charge, and the layer was put at the interface by hand. The potentials have no explicit long-range electrostatics. PET-MAD's energies favour large dipoles more than r²SCAN's do, so it probably exaggerates differences between layers. The slab's free faces can set its gap. The melt's height is fixed by an assumed volume for each oxide, which the added thickness mostly repeats.", "note": "This is one small glass. Its step scatters from glass to glass by 0.6 to 1.2 V, depending on the layer, so only the mean of many is a prediction. A state's shares are as the DFT code divides it among the atoms, and another division would give other shares.", "zero_of_the_shifts": "The blank only adds HfO₂ to HfO₂, which should shift nothing, yet its vacuum step lies 0.26 ± 0.05 V from that of the stack with no layer, for an unknown cause. So the zero of these shifts is unsure by about that much, and those from the blank were mostly more negative than the measured ones.", "threshold_shift_of_all_cells_V": {"mean": -0.338, "standard_error": 0.061, "cells": 125, "mean_from_the_stack_with_no_layer": -0.088}, "r2SCAN": {"vacuum_step_hafnia_less_silica_eV": -0.457, "slab_gap_eV": 0.451, "highest_filled_state_shares": {"Si": 0.0, "O": 0.95, "Hf": 0.05, "Ce": 0.0, "Be": 0.0}, "lowest_empty_state_shares": {"Si": 0.0, "O": 0.03, "Hf": 0.0, "Ce": 0.97, "Be": 0.0}, "threshold_shift_V": -1.17, "largest_force_left_eV_per_angstrom": 0.099, "dopants": {"Be": {"effective_coordination_number": 3.34, "oxygen_bond_angstrom": 1.602, "share_of_its_oxygens_on_Si": 0.38, "share_of_its_oxygens_on_Hf": 0.77}, "Ce": {"effective_coordination_number": 4.91, "oxygen_bond_angstrom": 2.243, "share_of_its_oxygens_on_Si": 0.65, "share_of_its_oxygens_on_Hf": 0.45}}, "Si_O_Si_bridges": 38, "oxygens_on_one_Si": 20, "O_O_bonds": 0}, "structure_from_the_learned_potentials": {"cell_angstrom": [10.5, 10.5, 29.0], "elements": "Si Si O O Si O O Si O Si Si Si O O O O Si Si O O O O Si O O O O O Si O Si O O O O O Si O Si O Si O O O O O O O O O Si O Si Si Si Si O Si O O O O O Si Si O O O O O O Si O O O O O O Hf O O O O O Hf O O Hf O Hf O O Hf O O O Hf Hf O Hf Hf O O Hf O O O O Hf Hf O Hf Hf Hf O O O O Hf O O O O O O O Hf O Hf Hf O O Hf O O O O Hf Hf Hf O Hf O O O Ce O Be O O Be O Ce Ce O O Ce O Be O O O Be O", "tags": "10011110111001011101001010100101101010011100011111101000111000010011101011221221211222222111112112122221121222212121111222111111212221212121112211111111111111111111", "positions_angstrom": [[5.036, 1.847, 18.116], [10.06, 7.42, 6.513], [2.42, 7.739, 7.651], [3.609, 8.22, 10.035], [8.998, 10.301, 15.212], [0.586, 3.278, 9.741], [6.523, 3.149, 10.672], [6.4, 3.985, 7.059], [6.875, 8.077, 11.085], [10.244, 1.499, 13.439], [6.009, 3.003, 12.223], [7.18, 6.887, 6.207], [9.618, 8.591, 7.565], [3.465, 0.366, 13.669], [2.889, 2.609, 8.576], [0.685, 9.244, 9.861], [9.735, 2.777, 10.498], [7.431, 4.279, 9.903], [6.654, 5.325, 6.117], [8.189, 6.805, 12.795], [2.307, 5.9, 5.856], [6.117, 7.909, 5.476], [3.986, 5.133, 11.642], [0.992, 3.598, 7.05], [4.15, 4.493, 10.165], [8.722, 7.001, 5.647], [9.223, 7.202, 10.275], [6.251, 1.048, 8.623], [8.091, 9.01, 7.93], [8.065, 0.843, 16.016], [3.432, 8.661, 8.502], [2.116, 0.886, 10.767], [9.04, 0.435, 13.683], [0.709, 1.144, 8.497], [8.772, 1.736, 9.69], [4.889, 4.062, 7.629], [7.899, 6.817, 11.175], [2.571, 5.163, 8.33], [4.986, 8.916, 6.101], [0.973, 7.099, 11.484], [1.537, 0.075, 9.456], [5.195, 8.439, 16.431], [0.806, 8.001, 5.609], [0.138, 6.085, 7.274], [6.625, 2.439, 6.478], [6.978, 3.029, 13.469], [7.104, 0.592, 11.31], [8.897, 4.143, 10.564], [10.194, 2.283, 11.996], [6.956, 5.697, 10.475], [3.858, 8.292, 11.614], [2.778, 10.134, 8.494], [10.443, 8.161, 10.866], [1.266, 2.675, 8.384], [3.678, 4.028, 8.696], [6.469, 0.862, 6.998], [4.953, 1.709, 12.253], [4.903, 0.236, 13.007], [9.73, 9.1, 11.983], [7.447, 4.266, 8.259], [7.717, 10.283, 6.942], [4.834, 8.659, 7.707], [3.55, 8.438, 5.414], [7.466, 0.716, 9.752], [1.484, 5.181, 7.104], [7.299, 7.582, 7.692], [2.492, 4.84, 12.226], [8.019, 9.717, 9.371], [1.257, 2.871, 17.216], [5.354, 0.035, 6.074], [4.218, 6.717, 11.956], [2.321, 7.546, 6.037], [2.658, 8.565, 12.679], [8.213, 8.904, 14.997], [3.569, 4.404, 23.534], [6.014, 7.898, 23.582], [5.471, 5.702, 18.459], [6.334, 6.146, 21.77], [7.451, 0.898, 22.05], [2.771, 6.365, 17.607], [3.613, 6.143, 21.574], [0.268, 6.084, 14.171], [0.238, 7.786, 16.466], [8.868, 9.646, 21.573], [7.452, 4.398, 22.056], [8.822, 7.899, 23.531], [3.568, 0.899, 23.525], [2.202, 7.896, 22.052], [6.009, 0.894, 23.575], [8.456, 2.56, 19.378], [6.372, 2.742, 18.429], [9.582, 1.067, 18.421], [0.811, 7.466, 18.39], [5.618, 4.071, 15.875], [8.816, 0.9, 23.526], [4.68, 8.078, 19.241], [3.281, 7.835, 16.212], [10.116, 6.146, 23.159], [8.678, 3.373, 17.39], [2.203, 4.398, 22.056], [4.867, 9.644, 23.153], [6.333, 2.648, 21.768], [1.088, 9.647, 21.772], [6.446, 7.65, 18.316], [1.12, 0.642, 13.365], [6.013, 4.393, 23.586], [2.858, 3.072, 14.424], [8.861, 2.652, 21.574], [4.865, 6.145, 23.161], [2.199, 0.898, 22.054], [3.612, 2.654, 21.575], [8.656, 9.756, 19.369], [7.454, 7.896, 22.055], [1.732, 2.809, 19.182], [1.084, 6.146, 21.765], [7.59, 0.863, 20.023], [10.348, 3.498, 19.556], [7.576, 8.031, 19.887], [6.995, 4.574, 17.365], [8.82, 4.404, 23.531], [3.616, 9.644, 21.569], [1.082, 2.647, 21.764], [2.424, 9.11, 17.632], [7.648, 6.5, 17.163], [2.302, 7.753, 19.929], [7.958, 4.516, 19.715], [1.854, 6.562, 13.18], [10.21, 6.015, 18.83], [10.115, 9.646, 23.161], [3.726, 6.192, 19.439], [0.764, 7.894, 23.581], [0.758, 0.898, 23.583], [4.864, 2.647, 23.16], [2.51, 4.534, 19.876], [0.763, 4.394, 23.582], [3.725, 2.839, 18.035], [3.572, 7.897, 23.524], [3.313, 9.709, 19.387], [10.114, 2.647, 23.158], [10.005, 2.081, 16.686], [2.144, 0.905, 19.856], [6.323, 10.183, 16.126], [6.338, 9.645, 21.762], [8.862, 6.148, 21.573], [6.078, 10.394, 14.055], [8.991, 6.562, 15.11], [7.905, 4.762, 15.324], [9.535, 4.941, 19.61], [4.928, 9.474, 11.964], [7.325, 9.441, 17.754], [6.776, 3.892, 14.717], [3.121, 6.288, 14.888], [7.686, 9.323, 12.487], [2.512, 2.185, 12.435], [10.434, 10.415, 15.934], [10.393, 8.993, 19.13], [3.35, 4.097, 16.049], [5.219, 1.171, 16.617], [2.243, 9.852, 13.712], [2.061, 8.991, 15.041], [4.748, 0.524, 19.012], [10.215, 2.482, 14.696], [0.883, 9.156, 16.065], [4.999, 4.26, 12.53]]}, "structure_after_r2SCAN": {"cell_angstrom": [10.5, 10.5, 29.0], "elements": "Si Si O O Si O O Si O Si Si Si O O O O Si Si O O O O Si O O O O O Si O Si O O O O O Si O Si O Si O O O O O O O O O Si O Si Si Si Si O Si O O O O O Si Si O O O O O O Si O O O O O O Hf O O O O O Hf O O Hf O Hf O O Hf O O O Hf Hf O Hf Hf O O Hf O O O O Hf Hf O Hf Hf Hf O O O O Hf O O O O O O O Hf O Hf Hf O O Hf O O O O Hf Hf Hf O Hf O O O Ce O Be O O Be O Ce Ce O O Ce O Be O O O Be O", "tags": "10011110111001011101001010100101101010011100011111101000111000010011101011221221211222222111112112122221121222212121111222111111212221212121112211111111111111111111", "positions_angstrom": [[4.599, 1.949, 17.919], [10.06, 7.42, 6.513], [2.42, 7.739, 7.651], [3.536, 8.127, 9.995], [8.739, 10.309, 15.102], [0.559, 3.297, 9.72], [6.449, 3.172, 10.656], [6.4, 3.985, 7.059], [6.704, 8.119, 10.932], [10.054, 1.49, 13.36], [5.862, 2.993, 12.173], [7.18, 6.887, 6.207], [9.618, 8.591, 7.565], [3.28, 0.368, 13.544], [2.889, 2.609, 8.576], [0.618, 9.242, 9.806], [9.682, 2.818, 10.444], [7.372, 4.287, 9.896], [6.654, 5.325, 6.117], [8.014, 6.869, 12.673], [2.307, 5.9, 5.856], [6.117, 7.909, 5.476], [3.893, 5.156, 11.633], [0.992, 3.598, 7.05], [4.105, 4.489, 10.173], [8.722, 7.001, 5.647], [9.07, 7.246, 10.16], [6.251, 1.048, 8.623], [8.091, 9.01, 7.93], [7.768, 0.881, 15.828], [3.432, 8.661, 8.502], [2.058, 0.843, 10.757], [8.847, 0.431, 13.565], [0.709, 1.144, 8.497], [8.733, 1.777, 9.632], [4.889, 4.062, 7.629], [7.738, 6.875, 11.054], [2.571, 5.163, 8.33], [4.986, 8.916, 6.101], [0.806, 7.061, 11.349], [1.503, 0.049, 9.43], [4.819, 8.597, 16.184], [0.806, 8.001, 5.609], [0.138, 6.085, 7.274], [6.625, 2.439, 6.478], [6.756, 2.938, 13.474], [7.019, 0.646, 11.262], [8.84, 4.176, 10.56], [10.128, 2.282, 11.92], [6.842, 5.702, 10.405], [3.748, 8.267, 11.567], [2.778, 10.134, 8.494], [10.303, 8.175, 10.774], [1.266, 2.675, 8.384], [3.678, 4.028, 8.696], [6.469, 0.862, 6.998], [4.751, 1.742, 12.106], [4.709, 0.27, 12.853], [9.613, 9.095, 11.913], [7.447, 4.266, 8.259], [7.717, 10.283, 6.942], [4.834, 8.659, 7.707], [3.55, 8.438, 5.414], [7.455, 0.734, 9.728], [1.484, 5.181, 7.104], [7.299, 7.582, 7.692], [2.377, 4.871, 12.154], [8.033, 9.742, 9.364], [0.833, 2.998, 17.046], [5.354, 0.035, 6.074], [4.164, 6.726, 11.956], [2.321, 7.546, 6.037], [2.499, 8.557, 12.561], [7.968, 8.918, 14.851], [3.013, 4.538, 23.293], [5.458, 8.032, 23.34], [4.958, 5.826, 18.191], [5.778, 6.28, 21.528], [6.895, 1.033, 21.808], [2.275, 6.464, 17.409], [3.057, 6.277, 21.332], [0.058, 6.092, 14.061], [-0.17, 7.892, 16.234], [8.312, 9.78, 21.331], [6.896, 4.532, 21.814], [8.266, 8.033, 23.289], [3.012, 1.033, 23.283], [1.647, 8.03, 21.81], [5.453, 1.028, 23.333], [7.953, 2.635, 19.158], [5.904, 2.85, 18.277], [9.139, 1.162, 18.285], [0.319, 7.525, 18.152], [5.216, 4.126, 15.714], [8.26, 1.035, 23.285], [4.133, 8.219, 18.892], [2.942, 7.912, 16.072], [9.56, 6.28, 22.917], [8.202, 3.403, 17.139], [1.647, 4.532, 21.814], [4.312, 9.778, 22.912], [5.777, 2.783, 21.526], [0.532, 9.781, 21.53], [5.962, 7.798, 18.056], [0.939, 0.648, 13.3], [5.457, 4.528, 23.344], [2.553, 3.091, 14.282], [8.306, 2.786, 21.332], [4.309, 6.279, 22.92], [1.643, 1.032, 21.813], [3.056, 2.788, 21.334], [8.172, 9.862, 19.183], [6.898, 8.03, 21.814], [1.226, 2.943, 19.006], [0.528, 6.28, 21.523], [7.053, 0.964, 19.78], [9.847, 3.624, 19.314], [7.026, 8.162, 19.662], [6.597, 4.722, 17.234], [8.264, 4.538, 23.29], [3.06, 9.778, 21.328], [0.526, 2.781, 21.523], [1.855, 9.232, 17.342], [7.186, 6.645, 16.96], [1.793, 7.879, 19.682], [7.469, 4.656, 19.335], [1.628, 6.576, 13.066], [9.682, 6.053, 18.388], [9.559, 9.78, 22.919], [3.243, 6.323, 19.233], [0.208, 8.028, 23.34], [0.203, 1.032, 23.342], [4.309, 2.781, 22.919], [2.001, 4.68, 19.622], [0.207, 4.528, 23.34], [3.308, 2.976, 17.824], [3.016, 8.031, 23.282], [2.76, 9.837, 19.162], [9.558, 2.781, 22.917], [9.597, 2.151, 16.533], [1.622, 1.015, 19.613], [5.966, 10.341, 15.934], [5.783, 9.779, 21.52], [8.306, 6.283, 21.332], [5.894, 10.469, 13.886], [8.733, 6.626, 15.006], [7.506, 4.9, 15.158], [9.043, 5.017, 19.236], [4.777, 9.496, 11.848], [6.899, 9.564, 17.546], [6.436, 3.93, 14.61], [2.902, 6.314, 14.795], [7.527, 9.333, 12.386], [2.316, 2.217, 12.387], [10.152, 10.497, 15.851], [9.873, 9.019, 18.91], [3.019, 4.218, 15.948], [4.838, 1.312, 16.412], [2.029, 9.862, 13.572], [1.748, 8.977, 14.854], [4.22, 0.624, 18.771], [9.958, 2.524, 14.561], [0.676, 9.279, 16.036], [4.894, 4.277, 12.53]]}, "run_times": ["melt and quench of 2 cells with the learned potential PET-MAD, 64 runs (164 atoms): 2,115 to 5,025 s each on 4 vCPUs (AMD EPYC, Intel Xeon).", "r²SCAN relaxation, 128 runs (164 atoms): 393 to 2,494 s each on 16 vCPUs (AMD EPYC, Intel Xeon).", "HSE06 single point, 4 runs (164 atoms): 397 to 763 s each on 16 vCPUs (AMD EPYC)."]}